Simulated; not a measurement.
{"formula": "Ba2RhPdBi4", "space_group": "Amm2", "property": "electric field gradients and quadrupole couplings", "method": {"name": "r²SCAN+rVV10", "program": "our DFT code", "known_error": "In our tests on 74 crystals, 83 quadrupole couplings of various elements lay typically 10% from the measured ones, and within 25% four times in five, though small ones can be far off."}, "notes": ["The gradients are for atoms at rest. Vzz is the tensor's principal value of largest size. A coupling is the size of eQVzz/h, for the isotope's tabulated quadrupole moment Q (Stone, IAEA, INDC(NDS)-0833, 2021, and for Bi arXiv:2503.19488). A site's number counts its element's sites in the structure's order. The gradients are calculated with harder PAW data than usual, which can change the gradients at elements other than Bi by about a tenth.", "Spin–orbit coupling is left out, which can move the gradients at and beside Bi. In our tests it moved some heavy elements' by next to nothing, and Bi's in Bi₂Se₃ by over half.", "The gradient at Pd is what is left of large parts that cancel. In our repeats of gradients over 0.3 × 10²¹ V/m² that passed our other checks, our DFT code's and VASP's sizes differed by over a quarter at 3 of 36 sites of Pd and 12 of 55 of Pt."], "caution": "Some of these results are doubtful; see the notes after them.", "values": {"sites": {"Ba1": {"Vzz_1e21_V_per_m2": -1.47, "asymmetry": 0.66, "isotope": "137Ba", "quadrupole_coupling_size_MHz": 8.36, "highest_NQR_line_MHz": 4.47}, "Ba2": {"Vzz_1e21_V_per_m2": 1.59, "asymmetry": 0.49, "isotope": "137Ba", "quadrupole_coupling_size_MHz": 9.07, "highest_NQR_line_MHz": 4.71}, "Rh": {"Vzz_1e21_V_per_m2": -0.46, "asymmetry": 0.91}, "Pd": {"Vzz_1e21_V_per_m2": 1.53, "asymmetry": 0.65, "isotope": "105Pd", "quadrupole_coupling_size_MHz": 24.4, "highest_NQR_line_MHz": 6.83}, "Bi1": {"Vzz_1e21_V_per_m2": -39.6, "asymmetry": 0.96, "Vzz_axis": "along c", "isotope": "209Bi", "quadrupole_coupling_size_MHz": 404, "highest_NQR_line_MHz": 62.1}, "Bi2": {"Vzz_1e21_V_per_m2": -58.8, "asymmetry": 0.97, "isotope": "209Bi", "quadrupole_coupling_size_MHz": 600, "highest_NQR_line_MHz": 91.8}, "Bi3": {"Vzz_1e21_V_per_m2": -56.8, "asymmetry": 0.89, "Vzz_axis": "along b", "isotope": "209Bi", "quadrupole_coupling_size_MHz": 580, "highest_NQR_line_MHz": 90.1}, "Bi4": {"Vzz_1e21_V_per_m2": -37.8, "asymmetry": 0.85, "Vzz_axis": "along c", "isotope": "209Bi", "quadrupole_coupling_size_MHz": 385, "highest_NQR_line_MHz": 60.3}}}, "structure": {"cell": {"a": 5.046, "b": 4.958, "c": 19.21}, "sites": [["Ba", "2a", 0, 0, 0], ["Ba", "2b", 0.5, 0, 0.2146], ["Rh", "2a", 0, 0, 0.7967], ["Pd", "2b", 0.5, 0, 0.4231], ["Bi", "2a", 0, 0, 0.3577], ["Bi", "2a", 0, 0, 0.6586], ["Bi", "2b", 0.5, 0, 0.5639], ["Bi", "2b", 0.5, 0, 0.8553]], "relaxed_in": "r²SCAN+rVV10", "starting_structure": "a calculated one from the Open Quantum Materials Database"}, "ground_state": {"method": "r²SCAN+rVV10", "program": "our DFT code", "energy_above_hull_meV_per_atom": 0, "magnetic_order": "none"}, "notes_on_the_results": {"notes": ["By Löwdin's projections, Bi1's p orbital along the axis of Vzz holds 1.23 electrons, and the two across it 1.02 each on average; Bi2's p orbital along the axis of Vzz holds 1.33 electrons, and the two across it 1.00 each on average; Bi3's p orbital along the axis of Vzz holds 1.35 electrons, and the two across it 1.05 each on average. These counts move charge from anions to cations, so they compare only between sites with like neighbours, and to about 0.03 electron. In our tests such counts followed large changes of a gradient, but not always those of about 10%.", "At Ba1, Ba2, Rh and Pd, a coarser mesh of k-points may change the gradient by up to a quarter, or by 0.04 × 10²¹ V/m² where it is small.", "Where the asymmetry is near 1, Vzz's sign and axis say little."]}, "run_times": {"this_property": ["Our DFT code, r²SCAN+rVV10 single point with electric field gradients, 2 runs (8 atoms, 800 eV cutoff): 95 s (800 k-points) and 2.7 min (1,728 k-points) on 16 vCPUs (AMD EPYC).", "Our DFT code, r²SCAN+rVV10 single point (8 atoms, 384 k-points): 23 s on 16 vCPUs (AMD EPYC).", "Together these used 74 vCPU-minutes."]}}